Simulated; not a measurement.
{"formula": "Sc6Sb5Se", "space_group": "C2/m", "property": "electric field gradients and quadrupole couplings", "method": {"name": "r²SCAN", "program": "dft", "known_error": "In our tests on 74 crystals, 83 quadrupole couplings of various elements lay typically 10% from the measured ones, and within 25% four times in five, though small ones can be far off."}, "notes": ["The gradients are for atoms at rest. Vzz is the tensor's principal value of largest size. A coupling is the size of eQVzz/h, for the isotope's tabulated quadrupole moment Q (Stone, IAEA, INDC(NDS)-0833, 2021). A site's number counts its element's sites in the structure's order.", "Spin–orbit coupling is left out, which can move the gradients at and beside Sb. In our tests it moved some heavy elements' by next to nothing, and Bi's in Bi₂Se₃ by over half."], "caution": "Some of these results are doubtful; see the notes after them.", "values": {"sites": {"Sc1": {"Vzz_1e21_V_per_m2": 1.59, "asymmetry": 0.09, "isotope": "45Sc", "quadrupole_coupling_size_MHz": 8.47, "highest_NQR_line_MHz": 1.81}, "Sc2": {"Vzz_1e21_V_per_m2": 1.46, "asymmetry": 0.07, "isotope": "45Sc", "quadrupole_coupling_size_MHz": 7.78, "highest_NQR_line_MHz": 1.67}, "Sb1": {"Vzz_1e21_V_per_m2": 1.03, "asymmetry": 0.29, "Vzz_axis": "towards a neighbouring Sc", "isotope": "121Sb", "quadrupole_coupling_size_MHz": 13.5, "highest_NQR_line_MHz": 4.0}, "Sb2": {"Vzz_1e21_V_per_m2": -0.21, "asymmetry": 0.28, "Vzz_axis": "towards a neighbouring Sc", "isotope": "121Sb", "quadrupole_coupling_size_MHz": 2.7, "highest_NQR_line_MHz": 0.797}, "Sb3": {"Vzz_1e21_V_per_m2": -0.18, "asymmetry": 0.15, "Vzz_axis": "along a", "isotope": "121Sb", "quadrupole_coupling_size_MHz": 2.37, "highest_NQR_line_MHz": 0.708}, "Se": {"Vzz_1e21_V_per_m2": 0.35, "asymmetry": 0.26}}}, "structure": {"cell": {"a": 7.132, "b": 12.329, "c": 7.123, "beta": 109.55}, "sites": [["Sc", "4i", 0.2562, 0, 0.7501], ["Sc", "8j", 0.2451, 0.3364, 0.7453], ["Sb", "2a", 0, 0, 0], ["Sb", "4g", 0, 0.3306, 0], ["Sb", "4h", 0, 0.166, 0.5], ["Se", "2d", 0, 0.5, 0.5]], "relaxed_in": "r²SCAN", "starting_structure": "a calculated one from the Alexandria database"}, "ground_state": {"method": "r²SCAN", "program": "dft", "energy_above_hull_meV_per_atom": 3, "magnetic_order": "none"}, "notes_on_the_results": {"notes": ["At Sb2, a coarser mesh of k-points changes the gradient by 19%.", "At Sb3, a coarser mesh of k-points changes the gradient by 15%.", "By Löwdin's projections, Sb1's p orbital along the axis of Vzz holds 1.36 electrons, and the two across it 1.37 each on average; Sb2's p orbital along the axis of Vzz holds 1.36 electrons, and the two across it 1.36 each on average; Sb3's p orbital along the axis of Vzz holds 1.38 electrons, and the two across it 1.37 each on average. These counts move charge from anions to cations, so they compare only between sites with like neighbours, and to about 0.03 electron. In our tests an imbalance of under 0.2 electron followed the gradient poorly.", "At Sc1, Sc2 and Se, a coarser mesh of k-points may change the gradient by up to a quarter, or by 0.04 × 10²¹ V/m² where it is small."]}, "run_times": {"this_property": ["r²SCAN single point with electric field gradients, 2 runs (12 atoms): 13 s (288 k-points) and 25 s (9×9×9 k-mesh) on 16 vCPUs (AMD EPYC).", "r²SCAN single point (12 atoms, 288 k-points): 22 s on 16 vCPUs (AMD EPYC).", "Together these used 16 vCPU-minutes."]}}